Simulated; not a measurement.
{"series": "Responses to fields and strains: HfO2 with n Al on cation sites and n F on anion sites, in a cell of 32 formula units, stress-free", "what_changes": "the number n", "about": "These values are gathered from the members' own records, and the series may have further members that aren't given here. A pair of members is compared in the methods that have both. The methods disagree on it if two put it in opposite orders, each by more than any stated margin, and it's otherwise too close to tell if one is within that margin. Signs are counted likewise. A percentage is null where the mean size is within the margin. Agreement between methods doesn't show that they're right.", "quantities": [{"quantity": "the polar phase's mean static permittivity", "methods_and_checks": ["DFT, for one domain at 0 K, from structures that the learned potential PET-MAD proposed. Each functional has its own relaxations. Against measurements, the static permittivity of stress-free cells in r²SCAN+rVV10 had errors of −31 to +145% (8 values) in HfO2 and its alloys and −11 to +27% (6 values) in ZrO2 and its alloys."], "members": [{"member": "n = 0 (Hf32O64)", "r²SCAN+rVV10": 20.9, "r²SCAN": 21.6, "PBEsol": 22.3, "LDA": 21.1, "HSE06": 20.8}, {"member": "n = 1 (Hf31AlO63F)", "r²SCAN+rVV10": 20.8, "r²SCAN": 21.6, "PBEsol": 22.2, "LDA": 21.0, "HSE06": 20.9}, {"member": "n = 2 (Hf30Al2O62F2)", "r²SCAN+rVV10": 21.6, "r²SCAN": 22.1, "PBEsol": 23.1, "LDA": 22.0, "HSE06": 21.4}, {"member": "n = 4 (Hf28Al4O60F4)", "note": "Its own record lists a doubt. Of two searches for the stress-free polar phase, before any neutral vacancy was added, the less distorted cell was kept, which lay 10% of the way to another phase or variant. The other, at 33%, was 12 meV per formula unit lower in r²SCAN+rVV10.", "r²SCAN+rVV10": 21.5, "r²SCAN": 22.5, "PBEsol": 22.5, "LDA": 21.0, "HSE06": 22.3}], "agreement": {"margin": 0.2, "all methods": {"on_each_member's_sign": {"agree": 4, "disagree": 0}, "on_each_pair's_order": {"agree": 2, "disagree": 1, "too_close_to_tell": 3}}, "r²SCAN against r²SCAN+rVV10": {"on_each_member's_sign": {"agree": 4, "disagree": 0}, "on_each_pair's_order": {"agree": 4, "disagree": 0, "too_close_to_tell": 2}, "mean_difference": 0.75, "mean_absolute_difference_as_percent_of_the_mean_size": 3.5, "mean_absolute_difference_in_changes_between_members_as_percent_of_their_mean_size": 53.3}, "PBEsol against r²SCAN+rVV10": {"on_each_member's_sign": {"agree": 4, "disagree": 0}, "on_each_pair's_order": {"agree": 3, "disagree": 0, "too_close_to_tell": 3}, "mean_difference": 1.33, "mean_absolute_difference_as_percent_of_the_mean_size": 6.3, "mean_absolute_difference_in_changes_between_members_as_percent_of_their_mean_size": 50.0}, "LDA against r²SCAN+rVV10": {"on_each_member's_sign": {"agree": 4, "disagree": 0}, "on_each_pair's_order": {"agree": 2, "disagree": 0, "too_close_to_tell": 4}, "mean_difference": 0.075, "mean_absolute_difference_as_percent_of_the_mean_size": 1.5, "mean_absolute_difference_in_changes_between_members_as_percent_of_their_mean_size": 90.0}, "HSE06 against r²SCAN+rVV10": {"on_each_member's_sign": {"agree": 4, "disagree": 0}, "on_each_pair's_order": {"agree": 4, "disagree": 0, "too_close_to_tell": 2}, "mean_difference": 0.15, "mean_absolute_difference_as_percent_of_the_mean_size": 1.4, "mean_absolute_difference_in_changes_between_members_as_percent_of_their_mean_size": 106.7}}}, {"quantity": "the polar phase's e33, in C/m²", "methods_and_checks": ["DFT, for one domain at 0 K, from structures that the learned potential PET-MAD proposed. Each functional has its own relaxations. Signs are for an axis along the polarisation, as counted from the fluorite structure. This quantity wasn't checked against measurements in HfO2 or ZrO2."], "members": [{"member": "n = 0 (Hf32O64)", "r²SCAN+rVV10": -1.4, "r²SCAN": -1.27, "PBEsol": -1.34, "LDA": -1.47, "HSE06": -1.3}, {"member": "n = 1 (Hf31AlO63F)", "r²SCAN+rVV10": -1.42, "r²SCAN": -1.32, "PBEsol": -1.36, "LDA": -1.48, "HSE06": -1.34}, {"member": "n = 2 (Hf30Al2O62F2)", "r²SCAN+rVV10": -1.58, "r²SCAN": -1.44, "PBEsol": -1.55, "LDA": -1.66, "HSE06": -1.46}, {"member": "n = 4 (Hf28Al4O60F4)", "note": "Its own record lists a doubt. Of two searches for the stress-free polar phase, before any neutral vacancy was added, the less distorted cell was kept, which lay 10% of the way to another phase or variant. The other, at 33%, was 12 meV per formula unit lower in r²SCAN+rVV10.", "r²SCAN+rVV10": -1.67, "r²SCAN": -1.9, "PBEsol": -1.53, "LDA": -1.41, "HSE06": -2.24}], "agreement": {"margin": 0.015, "all methods": {"on_each_member's_sign": {"agree": 4, "disagree": 0}, "on_each_pair's_order": {"agree": 2, "disagree": 3, "too_close_to_tell": 1}}, "r²SCAN against r²SCAN+rVV10": {"on_each_member's_sign": {"agree": 4, "disagree": 0}, "on_each_pair's_order": {"agree": 6, "disagree": 0}, "mean_difference": 0.035, "mean_absolute_difference_as_percent_of_the_mean_size": 9.9, "mean_absolute_difference_in_changes_between_members_as_percent_of_their_mean_size": 117.5}, "PBEsol against r²SCAN+rVV10": {"on_each_member's_sign": {"agree": 4, "disagree": 0}, "on_each_pair's_order": {"agree": 5, "disagree": 1}, "mean_difference": 0.0725, "mean_absolute_difference_as_percent_of_the_mean_size": 4.8, "mean_absolute_difference_in_changes_between_members_as_percent_of_their_mean_size": 34.0}, "LDA against r²SCAN+rVV10": {"on_each_member's_sign": {"agree": 4, "disagree": 0}, "on_each_pair's_order": {"agree": 2, "disagree": 3, "too_close_to_tell": 1}, "mean_difference": 0.0125, "mean_absolute_difference_as_percent_of_the_mean_size": 7.7, "mean_absolute_difference_in_changes_between_members_as_percent_of_their_mean_size": 106.2}, "HSE06 against r²SCAN+rVV10": {"on_each_member's_sign": {"agree": 4, "disagree": 0}, "on_each_pair's_order": {"agree": 6, "disagree": 0}, "mean_difference": -0.0675, "mean_absolute_difference_as_percent_of_the_mean_size": 14.3, "mean_absolute_difference_in_changes_between_members_as_percent_of_their_mean_size": 215.5}}}, {"quantity": "the polar phase's d33 with its plane clamped, in pm/V", "methods_and_checks": ["DFT, for one domain at 0 K, from structures that the learned potential PET-MAD proposed. Each functional has its own relaxations. Signs are for an axis along the polarisation, as counted from the fluorite structure. This quantity wasn't checked against measurements in HfO2 or ZrO2."], "members": [{"member": "n = 0 (Hf32O64)", "r²SCAN+rVV10": -3.42, "r²SCAN": -3.1, "PBEsol": -3.42, "LDA": -3.64, "HSE06": -3.11}, {"member": "n = 1 (Hf31AlO63F)", "r²SCAN+rVV10": -3.5, "r²SCAN": -3.25, "PBEsol": -3.52, "LDA": -3.69, "HSE06": -3.28}, {"member": "n = 2 (Hf30Al2O62F2)", "r²SCAN+rVV10": -4.2, "r²SCAN": -3.68, "PBEsol": -4.5, "LDA": -4.53, "HSE06": -3.7}, {"member": "n = 4 (Hf28Al4O60F4)", "note": "Its own record lists a doubt. Of two searches for the stress-free polar phase, before any neutral vacancy was added, the less distorted cell was kept, which lay 10% of the way to another phase or variant. The other, at 33%, was 12 meV per formula unit lower in r²SCAN+rVV10. The polar phase's softest strain has a modulus of 63 GPa in r²SCAN+rVV10, 47 GPa in r²SCAN, 61 GPa in PBEsol, 73 GPa in LDA and 35 GPa in HSE06, so the constants d that involve it are uncertain.", "r²SCAN+rVV10": -4.3, "r²SCAN": -5.11, "PBEsol": -4.13, "LDA": -3.57, "HSE06": -6.32}], "agreement": {"margin": 0.05, "all methods": {"on_each_member's_sign": {"agree": 4, "disagree": 0}, "on_each_pair's_order": {"agree": 2, "disagree": 3, "too_close_to_tell": 1}}, "r²SCAN against r²SCAN+rVV10": {"on_each_member's_sign": {"agree": 4, "disagree": 0}, "on_each_pair's_order": {"agree": 6, "disagree": 0}, "mean_difference": 0.07, "mean_absolute_difference_as_percent_of_the_mean_size": 12.3, "mean_absolute_difference_in_changes_between_members_as_percent_of_their_mean_size": 121.6}, "PBEsol against r²SCAN+rVV10": {"on_each_member's_sign": {"agree": 4, "disagree": 0}, "on_each_pair's_order": {"agree": 5, "disagree": 1}, "mean_difference": -0.0375, "mean_absolute_difference_as_percent_of_the_mean_size": 3.2, "mean_absolute_difference_in_changes_between_members_as_percent_of_their_mean_size": 42.8}, "LDA against r²SCAN+rVV10": {"on_each_member's_sign": {"agree": 4, "disagree": 0}, "on_each_pair's_order": {"agree": 2, "disagree": 3, "too_close_to_tell": 1}, "mean_difference": -0.0025, "mean_absolute_difference_as_percent_of_the_mean_size": 9.5, "mean_absolute_difference_in_changes_between_members_as_percent_of_their_mean_size": 96.1}, "HSE06 against r²SCAN+rVV10": {"on_each_member's_sign": {"agree": 4, "disagree": 0}, "on_each_pair's_order": {"agree": 6, "disagree": 0}, "mean_difference": -0.248, "mean_absolute_difference_as_percent_of_the_mean_size": 19.8, "mean_absolute_difference_in_changes_between_members_as_percent_of_their_mean_size": 229.0}}}, {"quantity": "the tetragonal phase's mean static permittivity", "methods_and_checks": ["DFT, for one domain at 0 K, from structures that the learned potential PET-MAD proposed. Each functional has its own relaxations. Against measurements, the static permittivity of stress-free cells in r²SCAN+rVV10 had errors of −31 to +145% (8 values) in HfO2 and its alloys and −11 to +27% (6 values) in ZrO2 and its alloys."], "members": [{"member": "n = 0 (Hf32O64)", "r²SCAN+rVV10": 79.6, "r²SCAN": 122.1, "PBEsol": 85.4, "LDA": 56.2, "HSE06": 81.3}, {"member": "n = 1 (Hf31AlO63F)", "note": "In r²SCAN+rVV10, r²SCAN, PBEsol and HSE06 the tetragonal cell has distorted with the cell's own period, and only 39 to 45% of the Hf and Zr that could have eight bonds keep them. That can halve its permittivity. The other methods are in a less distorted form. The tetragonal phase's atoms moved further after its cell was relaxed, which leaves a stress of 2.5 GPa in r²SCAN+rVV10 and 2.8 GPa in PBEsol.", "r²SCAN+rVV10": 28.2, "r²SCAN": 28.1, "PBEsol": 28.6, "LDA": 52.6, "HSE06": 26.2}, {"member": "n = 2 (Hf30Al2O62F2)", "note": "In r²SCAN and HSE06 the tetragonal cell has distorted with the cell's own period, and only 50% of the Hf and Zr that could have eight bonds keep them. That can halve its permittivity. The other methods are in a less distorted form. In r²SCAN+rVV10 the tetragonal cell would deform if it were wholly free, so its permittivity is only that of a held cell. The other methods weren't tested for that. The tetragonal phase's atoms moved further after its cell was relaxed, which leaves a stress of 0.7 GPa in r²SCAN.", "PBEsol": 75.6, "LDA": 45.5, "HSE06": 51.7}, {"member": "n = 4 (Hf28Al4O60F4)", "note": "In every method the tetragonal cell has distorted with the cell's own period, and only 46 to 68% of the Hf and Zr that could have eight bonds keep them. That can halve its permittivity. In r²SCAN+rVV10 the tetragonal cell would deform if it were wholly free, so its permittivity is only that of a held cell. The other methods weren't tested for that.", "PBEsol": 49.5, "LDA": 30.6, "HSE06": 27.7}]}, {"quantity": "the monoclinic phase's mean static permittivity", "methods_and_checks": ["DFT, for one domain at 0 K, from structures that the learned potential PET-MAD proposed. Each functional has its own relaxations. Against measurements, the static permittivity of stress-free cells in r²SCAN+rVV10 had errors of −31 to +145% (8 values) in HfO2 and its alloys and −11 to +27% (6 values) in ZrO2 and its alloys."], "members": [{"member": "n = 0 (Hf32O64)", "r²SCAN+rVV10": 17.3, "r²SCAN": 17.6, "PBEsol": 18.2, "LDA": 17.5, "HSE06": 17.0}, {"member": "n = 1 (Hf31AlO63F)", "r²SCAN+rVV10": 17.1, "r²SCAN": 17.4, "PBEsol": 18.0, "LDA": 17.3, "HSE06": 16.8}, {"member": "n = 2 (Hf30Al2O62F2)", "r²SCAN+rVV10": 17.3, "r²SCAN": 17.7, "PBEsol": 18.1, "LDA": 17.3, "HSE06": 17.0}, {"member": "n = 4 (Hf28Al4O60F4)", "r²SCAN+rVV10": 16.8, "r²SCAN": 17.2, "PBEsol": 17.6, "LDA": 16.8, "HSE06": 16.9}], "agreement": {"margin": 0.2, "all methods": {"on_each_member's_sign": {"agree": 4, "disagree": 0}, "on_each_pair's_order": {"agree": 0, "disagree": 0, "too_close_to_tell": 6}}, "r²SCAN against r²SCAN+rVV10": {"on_each_member's_sign": {"agree": 4, "disagree": 0}, "on_each_pair's_order": {"agree": 2, "disagree": 0, "too_close_to_tell": 4}, "mean_difference": 0.35, "mean_absolute_difference_as_percent_of_the_mean_size": 2.0, "mean_absolute_difference_in_changes_between_members_as_percent_of_their_mean_size": 23.5}, "PBEsol against r²SCAN+rVV10": {"on_each_member's_sign": {"agree": 4, "disagree": 0}, "on_each_pair's_order": {"agree": 3, "disagree": 0, "too_close_to_tell": 3}, "mean_difference": 0.85, "mean_absolute_difference_as_percent_of_the_mean_size": 5.0, "mean_absolute_difference_in_changes_between_members_as_percent_of_their_mean_size": 23.5}, "LDA against r²SCAN+rVV10": {"on_each_member's_sign": {"agree": 4, "disagree": 0}, "on_each_pair's_order": {"agree": 3, "disagree": 0, "too_close_to_tell": 3}, "mean_difference": 0.1, "mean_absolute_difference_as_percent_of_the_mean_size": 0.6, "mean_absolute_difference_in_changes_between_members_as_percent_of_their_mean_size": 47.1}, "HSE06 against r²SCAN+rVV10": {"on_each_member's_sign": {"agree": 4, "disagree": 0}, "on_each_pair's_order": {"agree": 0, "disagree": 0, "too_close_to_tell": 6}, "mean_difference": -0.2, "mean_absolute_difference_as_percent_of_the_mean_size": 1.5, "mean_absolute_difference_in_changes_between_members_as_percent_of_their_mean_size": 70.6}}}]}